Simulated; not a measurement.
{"formula": "TaRu2Rh", "space_group": "P4/mmm", "property": "Mössbauer parameters", "of": {"nucleus": "99Ru"}, "method": {"name": "r²SCAN", "program": "dft", "known_error": "In our tests its isomer shifts missed 11 measured ones by 0.06 mm/s on average, of a range of 1.9."}, "notes": ["The parameters are for atoms at rest. Velocities are for the γ ray of 89.4 keV. The coupling is eQVzz, for the excited level's tabulated quadrupole moment Q of +231 mb (Stone, IAEA, INDC(NDS)-0833, 2021).", "The isomer shift is against Ru metal, from the density at the nucleus by a straight line that is fitted to the measured shifts of 11 sites. Four of those are complex ions, which we calculated in salts of our own choice. We haven't compared this nucleus's calculated couplings with measured ones.", "Spin–orbit coupling is left out, which can move the gradients at and beside Ta. In our tests it moved some heavy elements' by next to nothing, and Bi's in Bi₂Se₃ by over half."], "structure": {"cell": {"a": 3.855, "c": 3.895}, "sites": [["Ta", "1a", 0, 0, 0], ["Ru", "2e", 0, 0.5, 0.5], ["Rh", "1c", 0.5, 0.5, 0]], "relaxed_in": "r²SCAN", "starting_structure": "a calculated one from the Alexandria database"}, "values": {"sites": {"Ru": {"isomer_shift_mm_per_s": 0.0, "quadrupole_coupling_mm_per_s": -0.1, "Vzz_1e21_V_per_m2": -1.34, "asymmetry": 0.23, "Vzz_axis": "along c"}}}, "ground_state": {"method": "r²SCAN", "program": "dft", "energy_above_hull_meV_per_atom": 40, "magnetic_order": "none"}, "notes_on_the_results": {"notes": ["By Löwdin's projections, Ru's d orbitals hold 7.27 electrons, and dxy + dx²−y² − (dxz + dyz)/2 − dz² is −0.10, with z along the axis of Vzz. These counts move charge from anions to cations, so they compare only between sites with like neighbours, and to about 0.03 electron. A positive imbalance makes Vzz more positive, but uneven p orbitals, which aren't counted, often outweigh it."]}, "run_times": {"this_property": ["r²SCAN single point with electric field gradients (4 atoms, 17,100 k-points): 16 s on 16 vCPUs (AMD EPYC).", "r²SCAN single point with electric field gradients (4 atoms, 6,750 k-points): 24 s on 4 vCPUs (AMD EPYC).", "r²SCAN single point (4 atoms, 3,456 k-points): 19 s on 4 vCPUs (AMD EPYC).", "Together these used 7.1 vCPU-minutes."]}}